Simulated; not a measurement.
{"formula": "HoAl3", "space_group": "Pm-3m", "property": "optical response and colour of a metal", "method": {"name": "r²SCAN", "program": "our DFT code", "known_error": "In our tests on 21 metals, its reflectance near 633 nm missed the measured one by 4 percentage points in the median, but by 19 to 28 in copper, TiN and AuAl₂, and in an earlier test by 38 in VN."}, "notes": ["The spectrum is that of independent particles, without local fields or spin–orbit coupling. The free electrons' damping isn't calculated, but taken as 0.1 eV. The transitions between bands are smeared by 0.1 eV, and their lifetimes, which would smooth peaks and dips, are left out.", "A reflectance is a flat surface's at normal incidence, and the colour is that of its mirror reflection in daylight. They and ε are means over polarisations. The film is free-standing and has that mean ε, and the sunlight is AM1.5G. The sphere is far smaller than the wavelength, and a value for a range is a mean over photon energy.", "The 4f electrons of Ho are held in the core, so every transition from or to them is missing.", "The lowest plasmon is taken as the first energy at which ε₁ rises through zero with an ε₂ under 2, or under 5 if that zero is sharp. The strongest peak of energy loss can lie far higher. Over 8 eV ε₁ often grazes zero, so the plasmon can be many eV wide, and another zero could have counted. Its energy hasn't been tested against measurement.", "The remaining notes are on the crystal's structure and ground state.", "A real form can lie above another if it is made at high pressure or temperature. DFT can also misrank two forms, as r²SCAN puts rutile above anatase, and hcp Co above bcc.", "Ho is calculated as trivalent, with its 4f electrons held in the core, so their moment and levels are left out. Its PAW file is pslibrary's, regenerated with an added f projector that was set by agreement with VASP."], "values": {"unscreened_plasma_energy_of_free_electrons_eV": 6.06, "lowest_plasmon_eV": 15.26, "interband_onset_eV": null, "reflectance_percent": {"450 nm": 64, "550 nm": 61, "633 nm": 60, "650 nm": 60}, "permittivity_at_633_nm": {"ε1": 7.1, "ε2": 35}, "interband_ε2": {"0.5 eV": 3.8, "0.75 eV": 6.6, "1 eV": 12, "1.25 eV": 15, "1.5 eV": 16, "2 eV": 34, "3 eV": 21, "5 eV": 8.3}, "colour_CIELAB": {"L*": 82, "a*": -1, "b*": -3, "C*": 3}, "sunlight_absorbed_by_an_opaque_piece_percent": 40, "daylight_through_a_10_nm_film_percent": 12, "absorption_of_a_small_sphere_in_water_um2_per_um3": {"400 to 700 nm": 8.8, "700 to 1350 nm": 5.5}, "mean_interband_ε2_from_800_to_2500_nm": 11}, "structure": {"cell": {"a": 4.219}, "sites": [["Ho", "1a", 0, 0, 0], ["Al", "3c", 0, 0.5, 0.5]], "relaxed_in": "r²SCAN", "starting_structure": "a calculated one from the Materials Project"}, "ground_state": {"method": "r²SCAN", "program": "our DFT code", "energy_above_hull_meV_per_atom": 7, "magnetic_order_without_4f_moments": "none"}, "notes_on_the_results": {"notes": ["The mean ε₁ first rises through zero at 1.10 eV, but with an ε₂ of 17 that is too damped to count as a plasmon. The lowest zero that is sharp, or has little loss, is the plasmon at 15.26 eV.", "Up to 8 eV, the mean ε₂ of the transitions between bands has a local peak of 36 at 1.9 eV. It is already over 1 at 0.3 eV, the lowest energy that is looked at, so no onset is given. A clear window, in which it stays under 1 just above the plasmon, is looked for only where the plasmon lies under 5 eV.", "Between 0.5 and 5 eV, a small sphere of it in water absorbs with its most prominent peak at 1.04 eV, where its cross-section for each volume is 7.0 μm² per μm³ and ε is −3.0 + 16i. By 5 eV that cross-section has risen further, to 61. The sphere's plasmon needs ε₁ near −3.5 and a small ε₂.", "The remaining notes are on the crystal's structure and ground state.", "The crystal lies 7 meV per atom above another structure of this formula, one from the Materials Project in space group R-3m."]}, "run_times": {"this_property": ["Our DFT code, r²SCAN single point with independent-particle optics (4 atoms, 864 k-points, 28 empty bands): 19 s on 4 vCPUs (Intel Xeon 6975P-C)."]}}